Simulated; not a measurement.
{"formula": "PdRh2Se4", "space_group": "C2/m", "property": "optical response and colour of a metal", "method": {"name": "r²SCAN", "program": "dft", "known_error": "In our tests on 21 metals, its reflectance near 633 nm missed the measured one by 4 percentage points in the median, but by 19 to 28 in copper, TiN and AuAl₂, and in an earlier test by 38 in VN."}, "notes": ["The spectrum is that of independent particles, without local fields or spin–orbit coupling. The free electrons' damping isn't calculated, but taken as 0.1 eV. The transitions between bands are smeared by 0.1 eV, and their lifetimes, which would smooth peaks and dips, are left out.", "A reflectance is a flat surface's at normal incidence, and the colour is that of its mirror reflection in daylight. They and ε are means over polarisations. The film is free-standing and has that mean ε, and the sunlight is AM1.5G. The sphere is far smaller than the wavelength, and a value for a range is a mean over photon energy.", "The lowest plasmon is taken as the first energy at which ε₁ rises through zero with an ε₂ under 2, or under 5 if that zero is sharp. The strongest peak of energy loss can lie far higher. Over 8 eV ε₁ often grazes zero, so the plasmon can be many eV wide, and another zero could have counted. Its energy hasn't been tested against measurement."], "structure": {"cell": {"a": 12.912, "b": 3.702, "c": 6.385, "beta": 117.83}, "sites": [["Pd", "2a", 0, 0, 0], ["Rh", "4i", 0.2624, 0, 0.2801], ["Se", "4i", 0.1273, 0, 0.4598], ["Se", "4i", 0.3594, 0, 0.0158]], "relaxed_in": "r²SCAN", "starting_structure": "a calculated one from the Alexandria database"}, "values": {"unscreened_plasma_energy_of_free_electrons_eV": 3.29, "least_unscreened_plasma_energy_over_polarisations_eV": 2.67, "polarisation_of_plasmon_and_onset": "in the direction in which the crystal conducts best", "lowest_plasmon_eV": 20.42, "interband_onset_eV": null, "reflectance_percent": {"450 nm": 46, "550 nm": 52, "633 nm": 53, "650 nm": 53}, "permittivity_at_633_nm": {"ε1": -0.26, "ε2": 20}, "interband_ε2": {"0.5 eV": 32, "0.75 eV": 31, "1 eV": 28, "1.25 eV": 26, "1.5 eV": 21, "2 eV": 19, "3 eV": 11, "5 eV": 6.0}, "plasmonic_quality_−ε1/ε2_at_633_nm": 0.01, "colour_CIELAB": {"L*": 77, "a*": 1, "b*": 5, "C*": 5}, "sunlight_absorbed_by_an_opaque_piece_percent": 46, "daylight_through_a_10_nm_film_percent": 28, "width_of_hyperbolic_range_eV": 0.0, "absorption_of_a_small_sphere_in_water_um2_per_um3": {"400 to 700 nm": 19, "700 to 1350 nm": 6.0}, "mean_interband_ε2_from_800_to_2500_nm": 28}, "ground_state": {"method": "r²SCAN", "program": "dft", "energy_above_hull_meV_per_atom": 46, "magnetic_order": "none"}, "notes_on_the_results": {"notes": ["The free electrons' plasma energy is 3.29 eV (3.7 at 6° from a, 3.4 along b and 2.7 nearly perpendicular to the ab plane). The plasmon is given for light polarised in the direction in which the crystal conducts best. That polarisation's ε₁ first rises through zero at 1.54 eV, but with an ε₂ of 15 that is too damped to count as a plasmon. The lowest zero that is sharp, or has little loss, is the plasmon at 20.42 eV.", "For light polarised in the direction in which the crystal conducts best, the ε₂ of the transitions between bands is already over 1 at 0.3 eV, the lowest energy that is looked at, so no onset is given. A clear window, in which it stays under 1 just above the plasmon, is looked for only where the plasmon lies under 5 eV.", "At 633 nm, by axis, ε is −3.2 + 23i nearly perpendicular to the ab plane, −0.24 + 15i at 5° from a and 2.7 + 21i along b. Depending on the polarisation, the reflectance runs from 50 to 58%, a contrast of 9 points by the unrounded values.", "The absorption of a small sphere of it in water has no strong, clear peak between 0.5 and 5 eV, but rises to 69 μm² per μm³ by 5 eV. The sphere's plasmon needs ε₁ near −3.5 and a small ε₂.", "From 0.40 eV to 6.23 eV, ε₁ is negative for one polarisation and positive for another, and that is the widest of several such stretches. But to count as hyperbolic it has to be larger in size than ε₂ in both, and no such range is 0.05 eV wide. Within that stretch it comes nearest at 0.64 eV, where ε is −19 + 31i at 7° from a and 19 + 41i nearly perpendicular to the ab plane."]}, "run_times": {"this_property": ["r²SCAN single point with independent-particle optics (7 atoms, 480 k-points, 240-point k-mesh for the optics, 114 bands, k·p interpolation between the k-points): 82 s on 4 vCPUs (AMD EPYC)."]}}